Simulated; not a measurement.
{"material": "amorphous Si₉₀Y₁₀ oxynitride with 63% N", "family": "silicate glasses and oxynitrides", "design": {"base": "Si", "second": "Y", "second_percent": 10, "third": null, "third_percent": 0, "fourth": null, "fourth_percent": 0, "nitrogen": 63}, "nominal_atomic_percent": {"N": 37.63, "O": 22.1, "Si": 36.25, "Y": 4.03}, "method": "One cell of this glass, which learned potentials quenched from the melt and DFT then relaxed. One cell's values scatter about the glass's. Springs kept the hot anions from pairing. So fast a quench leaves more disorder than a real glass has, and the composition may really crystallise or unmix. VASP then calculated the cells in r²SCAN+rVV10 at one k-point, without spin. A learned potential proposes how the ions follow a strain or a field, and directions in which it slides are pinned. That can leave one cell's modulus a fifth too high. The moduli are Voigt's averages, an upper bound. Neighbours are counted within 1.32 times the cation's usual distance to its three nearest anions, and their means are over the cations. The mean bond length averages each kind of bond's median. The formation energy is from the elements' crystals and molecules, with no correction. The electrons' responses are plain r²SCAN's. The spectrum is of independent electrons on a finer mesh, with the empty bands raised by HSE06's shift. Tauc's line is fitted where α is 30,000 to 200,000 per cm, and no gap is given where it ends well below the cells' lowest transitions. The index is at 633 nm, from ε∞ in a finite field, with that spectrum's dispersion.", "check_against_measurements": {"summary": "Against measurements on dense films and bulk glasses of oxides and oxynitrides, this method's mean error, and its root-mean-square error in a change, were: density 1% low and 5% (45 cases); Young's modulus 18% low and 21% (29 cases); index 1% high and 3% (34 cases); dielectric constant κ 3% low and 37% (76 cases); Tauc gap 13% low and 23% (31 cases, and 1 with no value). Over amorphous materials of all sorts, they were 1% high and 2% for 50 bond lengths, and 1% high and 13% for 53 coordination numbers. No formation energy or thermal conductivity was compared.", "properties": {"density": {"bar": "met", "least_change_taken_as_resolved": "12%"}, "Young's modulus": {"bar": "missed, with an error in a change of 21% (23% among films), against a bar of 11% and 64% for predicting no change", "least_change_taken_as_resolved": "26%"}, "refractive index": {"bar": "missed, with an error in a change of 4.1% among films, against a bar of 3.5% and 19% for predicting no change", "least_change_taken_as_resolved": "7%"}, "dielectric constant κ": {"bar": "missed, with an error in a change of 37% (45% among films), against a bar of 15% and 90% for predicting no change", "least_change_taken_as_resolved": "45%"}, "Tauc gap": {"bar": "missed, with an error in a change of 23%, against a bar of 9% and 39% for predicting no change", "least_change_taken_as_resolved": "26%"}, "mean bond length": {"bar": "missed, with an error in a change of 2.7% among films, against a bar of 2% and 22% for predicting no change", "least_change_taken_as_resolved": "4%"}, "mean coordination number": {"bar": "missed, with an error in a change of 13% (15% among films), against a bar of 10% and 69% for predicting no change", "least_change_taken_as_resolved": "17%"}}}, "atoms_in_the_cell": {"N": 38, "O": 21, "Si": 36, "Y": 4}, "density_g_per_cm3": 3.149, "youngs_modulus_gpa": 168.887, "mean_coordination": 4.225, "mean_bond_length_angstrom": 1.811, "formation_energy_ev_per_atom": -1.734, "bulk_modulus_gpa": 115.706, "shear_modulus_gpa": 67.193, "failures": [], "structure_from_the_learned_potential": {"cubic_cell_side_angstrom": 10.569, "positions_angstrom": {"N": [[0.07, 4.111, 9.038], [8.515, 1.71, 4.747], [8.535, 0.477, 0.194], [6.651, 9.258, 6.533], [7.34, 4.915, 2.484], [4.68, 4.696, 3.535], [6.684, 6.122, 7.273], [0.751, 8.188, 2.507], [2.431, 3.215, 4.125], [6.312, 2.349, 3.086], [9.545, 4.374, 4.223], [5.313, 0.056, 1.506], [6.364, 1.943, 0.151], [4.501, 5.778, 0.834], [8.883, 7.776, 7.135], [4.978, 6.866, 5.446], [8.571, 5.973, 9.532], [0.474, 1.932, 0.199], [3.427, 3.507, 6.858], [9.261, 5.271, 6.81], [9.155, 6.69, 2.709], [1.9, 7.048, 0.357], [4.295, 8.396, 10.533], [3.249, 6.945, 2.908], [3.921, 9.999, 6.391], [5.146, 0.581, 8.394], [0.186, 6.928, 5.049], [2.586, 8.951, 4.554], [5.177, 3.5, 8.974], [3.711, 5.998, 8.495], [7.523, 8.738, 9.35], [6.932, 4.225, 5.164], [3.857, 0.872, 3.884], [7.159, 7.082, 4.419], [9.028, 10.352, 8.09], [6.95, 7.412, 1.235], [0.868, 4.338, 6.234], [9.617, 8.328, 0.054]], "O": [[2.207, 8.404, 8.632], [0.88, 9.863, 0.488], [2.992, 0.568, 0.19], [1.483, 1.104, 2.548], [9.477, 8.931, 4.569], [2.34, 4.656, 1.869], [0.595, 9.197, 6.571], [8.589, 3.275, 10.325], [2.771, 5.651, 5.21], [6.08, 6.526, 9.647], [2.996, 9.457, 2.001], [7.581, 0.195, 2.481], [4.848, 8.214, 7.975], [4.002, 2.609, 1.925], [8.95, 2.342, 2.116], [9.941, 4.798, 1.185], [9.247, 2.848, 6.774], [5.368, 9.295, 4.16], [1.576, 1.111, 5.39], [0.987, 1.78, 8.052], [2.594, 3.362, 9.418]], "Si": [[0.61, 8.269, 0.787], [6.489, 5.858, 5.59], [8.947, 9.773, 9.724], [6.124, 8.277, 5.143], [4.906, 1.387, 2.615], [8.117, 7.491, 10.395], [5.317, 6.666, 8.2], [3.961, 9.884, 0.784], [2.434, 4.083, 5.644], [5.218, 9.762, 7.429], [9.143, 4.95, 2.638], [1.507, 0.709, 0.945], [8.498, 3.308, 5.281], [2.368, 8.395, 3.039], [10.14, 7.729, 3.596], [7.92, 1.586, 3.214], [3.337, 3.8, 2.819], [5.386, 7.162, 0.459], [3.704, 4.166, 8.414], [10.256, 4.02, 7.4], [7.943, 9.097, 7.682], [6.259, 3.995, 3.575], [3.984, 6.148, 4.221], [6.924, 0.542, 0.964], [9.31, 1.965, 0.546], [7.462, 6.707, 2.745], [2.993, 7.457, 9.621], [10.316, 5.354, 5.408], [3.926, 9.938, 4.702], [9.488, 4.659, 10.179], [10.055, 8.216, 5.99], [1.082, 2.749, 9.374], [2.234, 1.515, 3.967], [2.952, 6.107, 1.433], [8.352, 6.282, 7.77], [5.586, 1.903, 9.268]], "Y": [[2.583, 7.963, 6.572], [10.142, 0.736, 6.353], [3.028, 1.306, 7.278], [6.165, 4.21, 0.303]]}}, "structure_relaxed_by_dft": {"cubic_cell_side_angstrom": 10.562, "positions_angstrom": {"N": [[0.084, 4.124, 9.047], [8.512, 1.711, 4.75], [8.554, 0.475, 0.208], [6.651, 9.259, 6.527], [7.336, 4.916, 2.491], [4.67, 4.691, 3.539], [6.682, 6.123, 7.272], [0.748, 8.19, 2.504], [2.42, 3.214, 4.117], [6.309, 2.342, 3.09], [9.536, 4.368, 4.227], [5.314, 0.062, 1.499], [6.38, 1.934, 0.137], [4.501, 5.771, 0.823], [8.872, 7.768, 7.132], [4.965, 6.868, 5.456], [8.556, 5.96, 9.533], [0.484, 1.938, 0.207], [3.437, 3.5, 6.843], [9.275, 5.265, 6.821], [9.147, 6.686, 2.713], [1.901, 7.041, 0.357], [4.292, 8.395, 10.513], [3.252, 6.943, 2.9], [3.92, 9.996, 6.386], [5.136, 0.583, 8.393], [0.188, 6.92, 5.048], [2.585, 8.947, 4.543], [5.183, 3.504, 8.962], [3.713, 5.996, 8.49], [7.522, 8.747, 9.352], [6.922, 4.226, 5.164], [3.848, 0.874, 3.877], [7.136, 7.08, 4.412], [9.03, 10.352, 8.088], [6.938, 7.415, 1.238], [0.87, 4.314, 6.231], [9.61, 8.31, 0.054]], "O": [[2.186, 8.391, 8.618], [0.861, 9.861, 0.472], [2.988, 0.571, 0.178], [1.471, 1.091, 2.551], [9.46, 8.925, 4.568], [2.332, 4.648, 1.86], [0.593, 9.197, 6.56], [8.591, 3.275, 10.322], [2.757, 5.651, 5.202], [6.076, 6.535, 9.636], [2.985, 9.456, 1.983], [7.578, 0.189, 2.485], [4.845, 8.217, 7.969], [4.005, 2.609, 1.92], [8.938, 2.347, 2.12], [9.939, 4.79, 1.196], [9.216, 2.841, 6.796], [5.355, 9.29, 4.153], [1.582, 1.11, 5.397], [0.964, 1.808, 8.04], [2.607, 3.35, 9.401]], "Si": [[0.607, 8.26, 0.782], [6.486, 5.858, 5.592], [8.96, 9.769, 9.724], [6.12, 8.283, 5.141], [4.907, 1.385, 2.619], [8.104, 7.487, 10.394], [5.313, 6.666, 8.186], [3.965, 9.88, 0.775], [2.434, 4.076, 5.636], [5.218, 9.762, 7.422], [9.137, 4.941, 2.646], [1.506, 0.704, 0.944], [8.485, 3.306, 5.289], [2.368, 8.391, 3.03], [10.136, 7.728, 3.592], [7.914, 1.579, 3.219], [3.332, 3.796, 2.814], [5.378, 7.163, 0.458], [3.711, 4.169, 8.397], [10.258, 3.998, 7.407], [7.942, 9.098, 7.682], [6.247, 3.991, 3.572], [3.978, 6.149, 4.218], [6.93, 0.532, 0.959], [9.317, 1.967, 0.554], [7.455, 6.709, 2.745], [2.984, 7.452, 9.611], [10.315, 5.341, 5.412], [3.917, 9.938, 4.696], [9.492, 4.662, 10.183], [10.045, 8.206, 5.99], [1.085, 2.759, 9.38], [2.226, 1.517, 3.963], [2.953, 6.097, 1.425], [8.35, 6.272, 7.771], [5.588, 1.903, 9.26]], "Y": [[2.578, 7.951, 6.556], [10.128, 0.738, 6.351], [3.012, 1.304, 7.289], [6.205, 4.219, 0.281]]}}, "run_times": ["melt and quench on the learned potential PET-MAD-S 1.6, 6 runs (99 to 102 atoms): 4,426 to 4,807 s each on 4 vCPUs (AMD EPYC).", "r²SCAN+rVV10 relaxation in VASP, 6 runs (99 to 102 atoms): 264 to 382 s each on 16 vCPUs (AMD EPYC, Intel Xeon).", "r²SCAN response to a field in VASP, 4 runs (99 to 102 atoms): 745 to 1,126 s each on 16 vCPUs (AMD EPYC, Intel Xeon).", "r²SCAN+rVV10 force constants in VASP, 4 runs (99 to 102 atoms): 388 to 650 s each on 16 vCPUs (AMD EPYC, Intel Xeon).", "r²SCAN+rVV10 elastic constants in VASP, 6 runs (99 to 102 atoms): 512 to 782 s each on 16 vCPUs (AMD EPYC, Intel Xeon).", "HSE06 levels in VASP, 4 runs (99 to 102 atoms): 119 to 209 s each on 16 vCPUs (AMD EPYC).", "r²SCAN optical spectrum in VASP, 4 runs (99 to 102 atoms): 535 to 848 s each on 16 vCPUs (AMD EPYC, Intel Xeon)."]}